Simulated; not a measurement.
{"material": "amorphous Sc₀.₈Nb₀.₂O₁.₂₄N₀.₃₁ on 4H-SiC", "family": "amorphous insulators on GaN and silicon carbide", "design": {"channel": "4H-SiC", "host": "Sc", "guest": "Nb", "share": 0.2, "nitrogen": 0.2}, "what": "one cell of amorphous Sc₀.₈Nb₀.₂O₁.₂₄N₀.₃₁", "formula": "Nb8Sc32N12O50", "method": "Quenched from the melt with the learned potential PET-MAD, which also gave the vibrations, and relaxed with its cell in r²SCAN (our DFT code). The gap with vibrations is from one snapshot, so its difference from the gap at rest is noisy. A gap is at Γ. It passes over one filled level for every 20 anions, and up to as many empty ones that are spread over fewer than ten atoms. The optical permittivity is from r²SCAN in VASP.", "check_against_measurements": {"summary": "Barriers for holes were compared with 18 photoemission values from three groups, mostly of simple oxides on GaN. A change of insulator within one group's values was 0.63 eV off, against 1.03 eV for predicting no change, but among the metal oxides alone it was hardly better than predicting no change. Barriers for electrons failed the same check (1.6 eV off, no better than no change), and oxynitrides, the interface's own dipole and the other properties are unchecked.", "properties": {"barrier for holes": {"bar": "missed, with an error in a change of 0.63 eV, where 0.5 was allowed and predicting no change gives 1.03", "least_change_taken_as_resolved": "0.65 eV"}}, "failed": {"barrier for electrons": "an error in a change of 1.63 eV, against a bar of 0.50 and 1.60 for predicting no change"}}, "known_limit": "Against 12 measured cases on GaN and SiC, ten of this method's conduction edges were within about 0.8 eV, as often high as low. MgO's was about 3 eV too low, and that of an oxide of Al and Ti 1.5 eV too high. So a change in the barrier for electrons between insulators was no better than predicting none.", "caveats": ["By our own rule, a cell is partly crystallised if its cations' strongest Bragg peak is over half a perfect crystal's. Glassy ones have 0.15 to 0.4 of it, and some lie between.", "The hybrid's gaps of these glasses can miss those of real films by about 2 eV either way. Silica's is 9.9 eV against a measured 8.9 (Afanas'ev and Stesmans, 2000), and MgO's barriers on GaN are 2.3 eV for holes and 0.1 for electrons, against a measured 1.2 and 2.8 (Supardan and colleagues, 2019)."], "quench_ps": 14.1, "partly_crystallised": false, "gap_ev": {"r2scan": 3.157, "hse06": 4.058, "dielectric_dependent_pbe0": 4.398, "dielectric_dependent_pbe0_with_vibrations": 4.649}, "cations": {"Nb": {"anions_around": 5.375, "median_bond_angstrom": 1.968}, "Sc": {"anions_around": 5.875, "median_bond_angstrom": 2.133}}, "largest_force_left_ev_angstrom": 0.049, "structure_from_learned_potential": {"lattice_angstrom": [[10.843, 0.0, 0.0], [0.0, 10.843, 0.0], [0.0, 0.0, 10.843]], "sites_fractional": [["Nb", 0.2575, 0.5422, 0.131], ["O", 0.6041, 0.4418, 0.9243], ["Sc", 0.9282, 0.9036, 0.7553], ["Sc", 0.8192, 0.961, 0.305], ["Sc", 0.212, 0.3147, 0.8825], ["O", 0.4093, 0.0422, 0.2701], ["O", 0.6104, 0.2194, 0.692], ["Sc", 0.5372, 0.6707, 0.0554], ["O", 0.8572, 0.5647, 0.8676], ["O", 0.0654, 0.0405, 0.8132], ["N", 0.9643, 0.5382, 0.5468], ["Sc", 0.6241, 0.4184, 0.2999], ["O", 0.5274, 0.9873, 0.7619], ["N", 0.8439, 0.0585, 0.9537], ["O", 0.2091, 0.6912, 0.5448], ["Sc", 0.7383, 0.6897, 0.7535], ["Sc", 0.7539, 0.1723, 0.5645], ["Sc", 0.4142, 0.0758, 0.8799], ["Nb", 0.2684, 0.0264, 0.4211], ["Nb", 0.9015, 0.2484, 0.3432], ["O", 0.6062, 0.7769, 0.6204], ["Sc", 0.2421, 0.5465, 0.6663], ["O", 0.6037, 0.1667, 0.9514], ["O", 0.0835, 0.8578, 0.6519], ["Sc", 0.8267, 0.8405, 0.0145], ["O", 0.9332, 0.9173, 0.1563], ["N", 0.2014, 0.8726, 0.3364], ["O", 0.7552, 0.8649, 0.8388], ["Sc", 0.6919, 0.0462, 0.8211], ["Nb", 0.2745, 0.7235, 0.3894], ["N", 0.3034, 0.9117, 0.8227], ["Sc", 0.54, 0.9213, 0.1862], ["Sc", 0.7468, 0.6949, 0.2661], ["Nb", 0.5578, 0.8852, 0.4918], ["O", 0.1059, 0.5871, 0.7883], ["Sc", 0.299, 0.8284, 0.0148], ["O", 0.1865, 0.1653, 0.2428], ["Nb", 0.1918, 0.982, 0.7071], ["Sc", 0.6916, 0.3574, 0.7804], ["O", 0.2276, 0.43, 0.5148], ["Sc", 0.9496, 0.2025, 0.8169], ["O", 0.0745, 0.212, 0.9801], ["N", 0.3831, 0.9563, 0.5355], ["Sc", 0.1779, 0.2546, 0.5852], ["O", 0.9875, 0.8176, 0.9179], ["O", 0.6961, 0.3288, 0.13], ["N", 0.6503, 0.8601, 0.3469], ["O", 0.6892, 0.0475, 0.1792], ["Sc", 0.0735, 0.468, 0.4006], ["Sc", 0.4573, 0.8011, 0.7697], ["O", 0.6132, 0.0521, 0.5193], ["O", 0.6696, 0.798, 0.1071], ["N", 0.1702, 0.689, 0.0888], ["O", 0.8678, 0.7642, 0.6453], ["O", 0.3802, 0.6984, 0.9152], ["Sc", 0.7698, 0.4755, 0.0242], ["O", 0.3473, 0.2088, 0.474], ["O", 0.3081, 0.1535, 0.7316], ["O", 0.0316, 0.2841, 0.4537], ["Sc", 0.5405, 0.5974, 0.536], ["Sc", 0.4603, 0.132, 0.6066], ["O", 0.6971, 0.5786, 0.4055], ["N", 0.9158, 0.174, 0.1744], ["O", 0.5933, 0.6876, 0.87], ["O", 0.3302, 0.4237, 0.7869], ["O", 0.1922, 0.9786, 0.071], ["O", 0.8346, 0.3323, 0.6651], ["O", 0.895, 0.6683, 0.1109], ["Sc", 0.0798, 0.3079, 0.1435], ["O", 0.4248, 0.7738, 0.1517], ["Sc", 0.0355, 0.7669, 0.22], ["Nb", 0.3054, 0.0985, 0.1362], ["O", 0.4303, 0.9791, 0.0373], ["Sc", 0.0319, 0.642, 0.9515], ["N", 0.3454, 0.2173, 0.0107], ["Sc", 0.7925, 0.4677, 0.5253], ["O", 0.4059, 0.5012, 0.042], ["O", 0.6689, 0.5218, 0.6664], ["O", 0.8363, 0.0762, 0.7032], ["Sc", 0.0014, 0.7264, 0.5233], ["O", 0.9557, 0.4043, 0.2561], ["O", 0.6547, 0.5588, 0.1599], ["Sc", 0.0196, 0.041, 0.0341], ["O", 0.8247, 0.3153, 0.9196], ["O", 0.8967, 0.7869, 0.3574], ["O", 0.5017, 0.4423, 0.4505], ["N", 0.7527, 0.3139, 0.4112], ["Sc", 0.5089, 0.3226, 0.0519], ["O", 0.3343, 0.581, 0.2895], ["N", 0.0831, 0.317, 0.7419], ["Nb", 0.764, 0.1641, 0.0723], ["O", 0.4714, 0.3318, 0.2318], ["O", 0.1004, 0.6446, 0.3443], ["Sc", 0.4565, 0.5399, 0.8456], ["O", 0.1411, 0.4463, 0.0206], ["O", 0.4158, 0.6274, 0.6797], ["N", 0.1518, 0.0697, 0.5388], ["Sc", 0.9728, 0.4715, 0.7283], ["O", 0.8626, 0.0882, 0.4266], ["O", 0.1994, 0.4095, 0.2491], ["Sc", 0.3537, 0.3719, 0.372], ["O", 0.4478, 0.7364, 0.4387]]}, "structure_after_r2scan": {"lattice_angstrom": [[10.873, 0.132, -0.157], [0.132, 10.984, 0.075], [-0.157, 0.075, 10.772]], "sites_fractional": [["Nb", 0.2591, 0.5419, 0.1349], ["O", 0.5965, 0.4314, 0.9154], ["Sc", 0.9313, 0.9019, 0.757], ["Sc", 0.8171, 0.9596, 0.3134], ["Sc", 0.205, 0.3248, 0.8881], ["O", 0.4023, 0.0481, 0.2666], ["O", 0.61, 0.217, 0.6851], ["Sc", 0.5434, 0.6801, 0.0558], ["O", 0.8609, 0.5562, 0.8743], ["O", 0.0654, 0.043, 0.8022], ["N", 0.9678, 0.5367, 0.5462], ["Sc", 0.6238, 0.4223, 0.2963], ["O", 0.5277, 0.9874, 0.7599], ["N", 0.848, 0.0567, 0.9636], ["O", 0.2113, 0.6924, 0.5488], ["Sc", 0.7429, 0.6883, 0.7586], ["Sc", 0.7535, 0.1699, 0.5617], ["Sc", 0.4132, 0.0755, 0.8749], ["Nb", 0.2698, 0.0231, 0.4168], ["Nb", 0.9011, 0.2505, 0.3445], ["O", 0.6077, 0.7721, 0.6267], ["Sc", 0.2411, 0.5444, 0.6667], ["O", 0.5982, 0.1585, 0.9509], ["O", 0.0814, 0.8604, 0.647], ["Sc", 0.8336, 0.849, 0.0188], ["O", 0.9361, 0.9248, 0.1697], ["N", 0.2045, 0.8707, 0.3351], ["O", 0.756, 0.8661, 0.8409], ["Sc", 0.6929, 0.0425, 0.8202], ["Nb", 0.2754, 0.7213, 0.3927], ["N", 0.3055, 0.9115, 0.8181], ["Sc", 0.5398, 0.9243, 0.186], ["Sc", 0.7538, 0.6945, 0.2648], ["Nb", 0.5618, 0.88, 0.493], ["O", 0.1051, 0.5824, 0.7893], ["Sc", 0.2972, 0.8307, 0.0122], ["O", 0.1626, 0.1564, 0.2185], ["Nb", 0.1885, 0.983, 0.7011], ["Sc", 0.6881, 0.3555, 0.7699], ["O", 0.2316, 0.4278, 0.5176], ["Sc", 0.9506, 0.2006, 0.817], ["O", 0.0667, 0.221, 0.979], ["N", 0.389, 0.953, 0.5302], ["Sc", 0.1824, 0.2532, 0.5858], ["O", 0.9847, 0.8088, 0.9159], ["O", 0.6847, 0.3277, 0.1274], ["N", 0.6505, 0.856, 0.3484], ["O", 0.6892, 0.0483, 0.1832], ["Sc", 0.0747, 0.4678, 0.4001], ["Sc", 0.4577, 0.801, 0.7665], ["O", 0.6185, 0.0439, 0.5201], ["O", 0.6727, 0.8049, 0.1079], ["N", 0.1753, 0.6884, 0.0902], ["O", 0.8706, 0.7616, 0.651], ["O", 0.3886, 0.7058, 0.9163], ["Sc", 0.7572, 0.4641, 0.0157], ["O", 0.3478, 0.205, 0.4684], ["O", 0.3108, 0.1496, 0.7224], ["O", 0.038, 0.285, 0.4507], ["Sc", 0.5434, 0.5949, 0.5378], ["Sc", 0.4634, 0.125, 0.6037], ["O", 0.6974, 0.5774, 0.401], ["N", 0.907, 0.1889, 0.1738], ["O", 0.6011, 0.6785, 0.8742], ["O", 0.3269, 0.4265, 0.7944], ["O", 0.1872, 0.9784, 0.0601], ["O", 0.8361, 0.3276, 0.6646], ["O", 0.9013, 0.6842, 0.1192], ["Sc", 0.0717, 0.3193, 0.1432], ["O", 0.4295, 0.7793, 0.1531], ["Sc", 0.0383, 0.7701, 0.2238], ["Nb", 0.2989, 0.097, 0.1268], ["O", 0.4237, 0.9812, 0.0362], ["Sc", 0.0301, 0.6366, 0.9545], ["N", 0.341, 0.2175, 0.0068], ["Sc", 0.797, 0.4669, 0.5223], ["O", 0.4051, 0.5036, 0.0435], ["O", 0.6807, 0.5234, 0.6639], ["O", 0.8345, 0.074, 0.7062], ["Sc", 0.0012, 0.7252, 0.5282], ["O", 0.9521, 0.4106, 0.2585], ["O", 0.6625, 0.5607, 0.1535], ["Sc", 0.0185, 0.0623, 0.0718], ["O", 0.8127, 0.3059, 0.9172], ["O", 0.8994, 0.7868, 0.3637], ["O", 0.5073, 0.4417, 0.4534], ["N", 0.7536, 0.3152, 0.4099], ["Sc", 0.5004, 0.3232, 0.0512], ["O", 0.3358, 0.5789, 0.2943], ["N", 0.0838, 0.3143, 0.7397], ["Nb", 0.7545, 0.1623, 0.0682], ["O", 0.4686, 0.3394, 0.2314], ["O", 0.1055, 0.6431, 0.3456], ["Sc", 0.4522, 0.5424, 0.8512], ["O", 0.1351, 0.4531, 0.0223], ["O", 0.4177, 0.6235, 0.6808], ["N", 0.1543, 0.0697, 0.5313], ["Sc", 0.9735, 0.4701, 0.7293], ["O", 0.8658, 0.0914, 0.427], ["O", 0.2007, 0.4062, 0.2512], ["Sc", 0.3579, 0.3723, 0.3771], ["O", 0.4505, 0.7341, 0.4406]]}, "run_times": ["r²SCAN and HSE06 on the channel's crystal in our DFT code (8 atoms): 8 s on 16 vCPUs (Intel Xeon).", "melt, quench and vibrations of the glass with PET-MAD, 6 runs (102 atoms): 1,617 to 5,100 s each on 4 vCPUs (AMD EPYC).", "r²SCAN relaxation of the glass in our DFT code, 6 runs (102 atoms): 180 to 276 s each on 16 vCPUs (AMD EPYC, Intel Xeon).", "levels of the glass in our DFT code, once with HSE06 and twice with dielectric-dependent PBE0, 6 runs (102 atoms): 249 to 385 s each on 16 vCPUs (AMD EPYC, Intel Xeon).", "melt and quench of the insulator on the channel with PET-MAD, 10 runs (281 atoms): 1,028 to 2,969 s each on 16 vCPUs (AMD EPYC).", "r²SCAN relaxation of the stack in our DFT code, 10 runs (377 atoms): 143 to 460 s each on 16 vCPUs (AMD EPYC, Intel Xeon)."]}